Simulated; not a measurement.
{"formula": "C11H12Au2Cl8N2", "space_group": "Ima2", "property": "Mössbauer parameters", "of": {"nucleus": "197Au"}, "method": {"name": "r²SCAN+rVV10", "program": "dft", "known_error": "Those of linear gold(I) were 11 to 38% too small, and those of square-planar gold(III) up to 1.9 mm/s off, most of all where the measured one is near zero."}, "notes": ["Spin–orbit coupling is left out, which can move the gradients at and beside Au. In our tests it moved some heavy elements' by next to nothing, and Bi's in Bi₂Se₃ by over half."], "caution": "The crystal's structure or ground state is in some doubt; see the notes after the results.", "structure": {"cell": {"a": 15.705, "b": 17.128, "c": 7.366}, "sites": [["N", "8c", 0.0067, 0.0705, 0.004], ["H", "8c", 0.0203, 0.238, 0.2436], ["H", "8c", 0.0564, 0.5043, 0.7011], ["H", "8c", 0.1216, 0.5644, 0.4375], ["H", "8c", 0.1177, 0.6894, 0.2625], ["H", "8c", 0.1344, 0.0825, 0.0691], ["H", "8c", 0.1484, 0.2076, 0.8967], ["Au", "4b", 0.25, 0.1066, 0.474], ["Au", "4b", 0.25, 0.6315, 0.8707], ["C", "4a", 0, 0, 0.1158], ["C", "8c", 0.0163, 0.2074, 0.8166], ["C", "8c", 0.064, 0.5983, 0.4212], ["C", "8c", 0.0606, 0.6673, 0.3263], ["C", "8c", 0.0818, 0.1086, -0.0035], ["C", "8c", 0.0879, 0.1776, 0.9023], ["Cl", "4b", 0.25, 0.0244, 0.7209], ["Cl", "4b", 0.25, 0.1922, 0.2309], ["Cl", "4b", 0.25, 0.5309, 0.6606], ["Cl", "4b", 0.25, 0.7349, 0.0688], ["Cl", "8c", 0.1038, 0.6308, 0.8759], ["Cl", "8c", 0.1034, 0.1052, 0.4703]], "relaxed_in": "r²SCAN+rVV10", "starting_structure": "a measured one from the Crystallography Open Database"}, "values": {"sites": {"Au1": {"isomer_shift_mm_per_s": null, "quadrupole_splitting_mm_per_s": -0.19, "Vzz_1e21_V_per_m2": -1.69, "asymmetry": 0.58, "Vzz_axis": "along a (towards a neighbouring Cl)"}, "Au2": {"isomer_shift_mm_per_s": null, "quadrupole_splitting_mm_per_s": -0.32, "Vzz_1e21_V_per_m2": -2.97, "asymmetry": 0.14, "Vzz_axis": "along a (towards a neighbouring Cl)"}}}, "ground_state": {"method": "r²SCAN+rVV10", "program": "dft", "energy_above_hull_meV_per_atom": 187, "magnetic_order": "none"}, "notes_on_the_results": {"notes": ["The parameters are for atoms at rest. Velocities are for the γ ray of 77.3 keV. The splitting has the sign of eQVzz, for the ground level's tabulated quadrupole moment Q of +547 mb (Stone, IAEA, INDC(NDS)-0833, 2021). A site's number counts its element's sites in the structure's order.", "At Au1 the isomer shift comes out as +0.54 mm/s.", "At Au2 the isomer shift comes out as +0.53 mm/s.", "By Löwdin's projections in the DFT code, Au1's d orbitals hold 9.23 electrons, and dxy + dx²−y² − (dxz + dyz)/2 − dz² is +0.31, with z along the axis of Vzz; Au2's d orbitals hold 9.23 electrons, and dxy + dx²−y² − (dxz + dyz)/2 − dz² is +0.30, with z along the axis of Vzz. These counts move charge from anions to cations, so they compare only between sites with like neighbours, and to about 0.03 electron. A positive imbalance makes Vzz more positive, but uneven p orbitals, which aren't counted, often outweigh it.", "The isomer shift is against a source in Pt, from the density at the nucleus by a straight line that is fitted to the measured shifts of 12 sites. It misses those by nearly a fifth of their range, so the shift isn't given as a value.", "The remaining notes are on the crystal's structure and ground state.", "In our tests on crystals of molecules, so narrow a gap in r²SCAN+rVV10 was typically 25 to 40% narrower than HSE06's."]}, "run_times": {"this_property": ["r²SCAN+rVV10 single point with electric field gradients (70 atoms, 45 k-points): 2.8 min on 4 vCPUs (Intel Xeon).", "r²SCAN+rVV10 single point (70 atoms, 45 k-points): 1.8 min on 16 vCPUs (Intel Xeon).", "Together these used 39 vCPU-minutes."]}}